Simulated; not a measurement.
{"formula": "La4Sn2Si", "space_group": "C2/m", "property": "electric field gradients and quadrupole couplings", "method": {"name": "r²SCAN", "program": "dft", "known_error": "In our tests on 74 crystals, none a known magnet or with a U, 83 quadrupole couplings lay typically 10% from the measured ones, but small ones can be far off, and in four salts with nearly degenerate d orbitals Fe's Mössbauer splittings were mostly 1.6 to 3 times too large."}, "notes": ["The gradients are for atoms at rest. Vzz is the tensor's principal value of largest size. A coupling is the size of eQVzz/h, for the isotope's tabulated quadrupole moment Q (Stone, IAEA, INDC(NDS)-0833, 2021). A site's number counts its element's sites in the structure's order.", "Spin–orbit coupling is left out, which can move the gradients at and beside Sn. In our tests it moved some heavy elements' by next to nothing, and Bi's in Bi₂Se₃ by over half.", "The gradients are those of the magnetic state, whose order, uneven filling of the orbitals or slight distortion can give a site a gradient or an asymmetry that the structure's symmetry forbids. Where it makes a site's atoms differ, the largest is given. An NQR line leaves out the hyperfine field of that order, which would split it."], "caution": "Some of these results are doubtful; see the notes after them.", "values": {"sites": {"La1": {"Vzz_1e21_V_per_m2": -8.36, "asymmetry": 0.37, "Vzz_axis": "towards a neighbouring Si", "isotope": "139La", "quadrupole_coupling_size_MHz": 41.6, "highest_NQR_line_MHz": 8.8}, "La2": {"Vzz_1e21_V_per_m2": 12.9, "asymmetry": 0.52, "Vzz_axis": "at 64° to its shortest bond (to Si)", "isotope": "139La", "quadrupole_coupling_size_MHz": 64.1, "highest_NQR_line_MHz": 13.3}, "Sn": {"Vzz_1e21_V_per_m2": 20.2, "asymmetry": 0.26}, "Si": {"Vzz_1e21_V_per_m2": 3.28, "asymmetry": 0.06}}}, "structure": {"cell": {"a": 11.986, "b": 4.776, "c": 9.23, "beta": 121.17}, "sites": [["La", "4i", 0.0847, 0, 0.3683], ["La", "4i", 0.3228, 0, 0.9331], ["Sn", "4i", 0.3641, 0, 0.3437], ["Si", "2a", 0, 0, 0]], "relaxed_in": "r²SCAN", "starting_structure": "a calculated one from the Alexandria database"}, "ground_state": {"method": "r²SCAN", "program": "dft", "energy_above_hull_meV_per_atom": 63, "magnetic_order": "ferromagnetic"}, "notes_on_the_results": {"notes": ["At Sn and Si, a coarser mesh of k-points may change the gradient by up to a quarter, or by 0.04 × 10²¹ V/m² where it is small.", "The remaining notes are on the crystal's structure and ground state.", "DFT often gives a metal weak moments that the real one lacks, so this one's may not be real."]}, "run_times": {"this_property": ["r²SCAN single point with electric field gradients, 2 runs (7 atoms, spin-polarised): 78 s (882 k-points) and 2.8 min (1,944 k-points) on 16 vCPUs (AMD EPYC)."]}}